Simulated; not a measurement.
{"material": "Y₀.₅Bi₀.₅ScO₃/KSbO₃ on KSbO₃(001)", "family": "junctions of perovskite oxides", "design": {"substrate": "KSbO3", "face": "001", "first": "Y0.5Bi0.5ScO3", "second": "KSbO3"}, "method": "PAW at 520 eV. Each layer is relaxed in r²SCAN as a strained bulk crystal. Its band edges are those of a dielectric-dependent hybrid, which is PBE0 with its share of exact exchange set once to the inverse of the layer's electronic permittivity in r²SCAN. r²SCAN adds the shifts from a finer k-mesh and from spin–orbit coupling. The potentials at the atoms of an r²SCAN superlattice line up the two layers, whose middles are held while the interfaces relax, and the barriers are the mean of its two interfaces'.", "check_against_measurements": {"summary": "The barrier for holes was compared with five measured junctions (Schafranek et al., 2011; Treske et al., 2015; Baniecki et al., 2017; Kim et al., 2019; Hoffmann et al., 2026), which are too few for a verdict. Two of the five are photoemission values that their authors think 0.3 and 0.4 eV too small, and two more junctions were left out since laboratories disagree. Its mean error was 0.58 eV in a value, more than the measured values' mean size of 0.34 eV, and 0.43 eV in a change between two junctions, which beats predicting no change (0.73 eV) only through one of the five. Two barriers calculated as 1.1 eV were measured as 0.16 and 0.30 eV, and one calculated as −0.54 eV as 0.15 eV. HSE06, which hadn't been chosen beforehand, did better on the same five, with 0.37 eV in a value and 0.16 eV in a change. The barrier for electrons did worse than predicting no change, with a mean error of 1.2 eV on six junctions, whose values were derived from valence offsets and gaps, or from tunnelling fits that their authors call underestimates (Kim et al., 2017 and 2019; Cho et al., 2021). Alloys and the gaps are unchecked.", "properties": {"barrier for holes": {"bar": "missed, with too few cases, an error in a change of 0.43 eV, against a bar of 0.35 and 0.73 for predicting no change, and an error in a value of 0.58 eV, against a bar of 0.17", "least_change_taken_as_resolved": "0.75 eV"}}, "failed": {"barrier for electrons": "an error in a change of 0.83 eV, against a bar of 0.13 and 0.27 for predicting no change"}}, "no_result": "A layer has next to no gap in r²SCAN, so it has no permittivity to set the hybrid by.", "run_times": ["r²SCAN relaxation of a strained layer in the DFT code, 4 runs (20 atoms): 31 to 97 s each on 16 vCPUs (AMD EPYC, Intel Xeon).", "r²SCAN bands and permittivity of a strained layer in the DFT code (20 atoms): 141 s on 16 vCPUs (Intel Xeon).", "r²SCAN bands and permittivity of a strained layer in the DFT code, with no result: 6 s on 16 vCPUs (AMD EPYC).", "r²SCAN relaxation of the superlattice (120 atoms): 530 s on 16 vCPUs (Intel Xeon)."]}